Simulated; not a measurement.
{"formula": "CdNpO4", "space_group": "Cmmm", "property": "relaxed structure and formation energy", "method": {"name": "r²SCAN", "program": "dft", "known_error": "On compounds of Pa to Cm in our tests, with or without rVV10, it missed over 50 measured formation enthalpies by 0.07 to 0.08 eV per atom and 147 volumes by 2.2% on average."}, "notes": ["A learned potential took the relaxation's first steps, and DFT finished it. No distortion of lower symmetry was looked for, except any that an order of spins or orbitals brings, so the crystal may be unstable against one.", "The values with spin–orbit coupling rest on a further run, with no atom moved and the spins started along c. All the others leave it out. With Pa to Cm we haven't tested the coupling's effect on the formation energy against measurement, and it can differ much between functionals and between programs.", "The hull is built from a list of measured and predicted phases of these elements, in the same method. Most of those were relaxed by a learned potential and then loosely by DFT, which in a few left the potential's cell as it was.", "In our tests the cohesive energies of Th to Cm missed by up to 1 eV per atom.", "A label such as O1 counts that element's sites, in the structure's order.", "The formation energy is relative to hcp Cd, α-Np and O₂ molecules.", "Our list of phases has no other structure of this formula, so none was compared.", "A partly filled 5f shell has several states in r²SCAN, and a calculation can end in one that is up to 0.1 eV per atom above the lowest, with another gap and another ranking of the magnetic orders.", "The moments on neptunium are the spins alone, without the orbital moment, which opposes the spin and is usually as large or larger. The real moments on neptunium, and their order, may be quite different, or they may vanish.", "Neptunium has no stable isotope, so this crystal is radioactive.", "Its gap is called direct or indirect in the zone of the magnetic cell, which is twice as large as the crystal's primitive cell and folds its bands. r²SCAN puts the filled 5f levels of neptunium too high and the empty ones too low, so the real gap may be much wider than r²SCAN's, as it was by 1.5 to 2 eV in our tests of three dioxides.", "With spin–orbit coupling a gap in r²SCAN is usually too narrow, so it needn't be nearer the real one than the gap without.", "r²SCAN can choose the wrong magnetic order, or give one to a crystal that really has none."], "values": {"formation_energy_eV_per_atom": -2.478, "energy_above_hull_meV_per_atom": 0, "cohesive_energy_eV_per_atom": 5.28, "band_gap_eV": 1.41, "gap_is_direct": false, "least_direct_gap_eV": 1.45, "density_g_per_cm3": 8.15, "volume_Å3_per_atom": 14.04, "magnetic_order": "antiferromagnetic", "kind_of_order_is_decided_in_this_method": true, "net_moment_μB_per_formula_unit": 0.0, "formation_energy_with_spin_orbit_eV_per_atom": -2.517, "band_gap_with_spin_orbit_eV": 1.19, "dimensions_of_bonding": 3, "is_polar": false, "nearest_neighbours_Å": {"Np–O": 1.92, "Cd–O": 2.25}, "neighbours": {"Cd": "6 O (2 at 2.25 and 4 at 2.30 Å) [CdO₆ octahedron, angles 81 to 99°]", "Np": "6 O (2 at 1.92 and 4 at 2.16 Å, the nearest two 180° apart) [NpO₆ octahedron, uneven bonds, angles 72 to 108°]", "O1": "1 Np at 1.92 Å and 2 Cd at 2.30 Å", "O2": "2 Np at 2.16 Å and 1 Cd at 2.25 Å"}, "shortest_distances_of_other_pairs_Å": {"Cd–Cd": 3.49, "Np–Np": 3.49, "Cd–Np": 3.84}, "lowest_mixture_of_other_formulas": [{"formula": "Cd3NpO6", "space_group": "P2_1/c", "share_of_atoms": 0.556, "formation_energy_eV_per_atom": -1.993, "structure_is_by_analogy": true}, {"formula": "NpO3", "space_group": "I4/mcm", "share_of_atoms": 0.444, "formation_energy_eV_per_atom": -2.971, "structure_is_by_analogy": true}], "energy_above_that_mixture_meV_per_atom": -50}, "structure": {"cell": {"a": 6.839, "b": 7.054, "c": 3.493}, "sites": [["Cd", "2a", 0, 0, 0], ["Np", "2c", 0.5, 0, 0.5], ["O", "4h", 0.2192, 0, 0.5], ["O", "4i", 0, 0.3195, 0]], "relaxed_in": "r²SCAN", "before_relaxation": {"source": "a calculated one, made by putting other elements into a structure from the Materials Project or the Crystallography Open Database and relaxing it with the learned potential PET-OMat", "space_group": "Cmmm", "cell": {"a": 6.962, "b": 7.168, "c": 3.499}, "sites": [["Cd", "2a", 0, 0, 0], ["Np", "2c", 0.5, 0, 0.5], ["O", "4h", 0.2201, 0, 0.5], ["O", "4i", 0, 0.3218, 0]]}}, "notes_on_the_results": {"notes": ["Through its 6 O, Cd shares edges with 2 Cd, and corners with 8 Np. Through its 6 O, Np shares edges with 2 Np, and corners with 8 Cd.", "The relaxed crystal is itself among the listed phases, one built by analogy with a form of CdUO₄."]}, "run_times": {"relaxation_and_ground_state": ["r²SCAN single point, 17 runs: from 6 s (6 atoms, 120 k-points, light settings) to 8.0 min (24 atoms, 162 k-points, spin-polarised) on 4 vCPUs, summing to 19 min.", "r²SCAN single point, 9 runs (spin-polarised, light settings): from 8 s (12 atoms, 60 k-points) to 53 s (24 atoms, 32 k-points) on 16 vCPUs (Intel Xeon), summing to 3.3 min.", "r²SCAN relaxation (6 atoms, 120 k-points, spin-polarised, 7 steps): 58 s on 4 vCPUs (Intel Xeon 6975P-C).", "r²SCAN single point with band energies, 3 runs (12 atoms, spin-polarised): from 23 s (32 k-points, bands at 13 k-points) to 5.6 min (324 k-points, bands at 104 k-points) on 4 vCPUs (Intel Xeon), summing to 9.6 min.", "r²SCAN+SOC single point with band energies, 2 runs (12 atoms, 32 k-points): 2.8 min (bands at 13 k-points) and 20 min (with a search for the band edges over many further k-points) on 4 vCPUs (Intel Xeon).", "Together these used 4.4 vCPU-hours."]}}